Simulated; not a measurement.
{"formula": "Y2FeSi4", "space_group": "Amm2", "property": "magnetic ordering temperature, exchange couplings and magnons", "method": {"name": "r²SCAN linear response, with a classical Monte Carlo", "program": "The DFT code and UppASD 6.0.2"}, "notes": ["The spins are turned slightly, with all the electrons free to relax, and the energy is mapped on E = −Σ J e·e over pairs of unit vectors, so a positive J favours parallel spins.", "The Curie–Weiss temperature is much rougher than an ordering temperature, and can have the wrong sign where couplings compete.", "A coupling's neighbours are the number of such pairs that an atom of its first site has, on average.", "The remaining notes are on the crystal's structure and ground state.", "r²SCAN puts the magnetic metals Cr, Fe and Co too low in energy beside many of their compounds, so one that has been made can seem unstable, most of all where that element is among its competing phases.", "r²SCAN can give a metal moments that are too large, or that the real one lacks, and can choose the wrong order."], "caution": "Some of these results are doubtful; see the notes after them.", "structure": {"cell": {"a": 3.947, "b": 4.1, "c": 15.674}, "sites": [["Y", "2a", 0, 0, 0], ["Y", "2b", 0.5, 0, 0.2084], ["Fe", "2a", 0, 0, 0.7963], ["Si", "2a", 0, 0, 0.358], ["Si", "2a", 0, 0, 0.6502], ["Si", "2b", 0.5, 0, 0.5561], ["Si", "2b", 0.5, 0, 0.8613]], "relaxed_in": "r²SCAN", "starting_structure": "a calculated one from the Alexandria database"}, "values": {"neel_temperature_K": 185, "mean_field_temperature_K": 304, "curie_weiss_temperature_K": 70, "model_keeps_the_order": true, "magnon_bandwidth_meV": 161, "fastest_magnon_speed_km_per_s": 39, "mean_spins_with_what_they_induce_μB": {"Fe": 1.57}, "chief_couplings": [{"pair": "Fe–Fe", "distance_Å": 3.95, "neighbours": 2, "spins": "opposed", "J_meV": 1.8}, {"pair": "Fe–Fe", "distance_Å": 4.1, "neighbours": 2, "spins": "parallel", "J_meV": 21.3}, {"pair": "Fe–Fe", "distance_Å": 5.69, "neighbours": 4, "spins": "opposed", "J_meV": -7.0}, {"pair": "Fe–Fe", "distance_Å": 8.1, "neighbours": 4, "spins": "opposed", "J_meV": 1.4}, {"pair": "Fe–Fe", "distance_Å": 8.9, "neighbours": 4, "spins": "parallel", "J_meV": 2.3}, {"pair": "Fe–Fe", "distance_Å": 9.1, "neighbours": 4, "spins": "opposed", "J_meV": -1.6}]}, "ground_state": {"method": "r²SCAN", "program": "dft", "energy_above_hull_meV_per_atom": 71, "magnetic_order": "antiferromagnetic"}, "notes_on_the_results": {"notes": ["In this calculation it is a metal.", "All of one atom's couplings add up to: Fe +78.5 meV. In such a sum each counts as positive where it favours this order. The model fades them out between 12 and 24 Å, and each sum is of the faded ones, though the chief couplings are given whole. In the model, parallel spins lie 30 meV per spin above this order, with the structure held.", "In the model this order is stable against every small turn, so no spiral, canting or other order lies lower. But the DFT code, with all the couplings that its k-mesh gives and none faded out, warned that the order is unstable. So it is doubtful that the order holds, though the model keeps it.", "In one direction its order has next to no stiffness, since its layers or chains are hardly coupled or since couplings cancel, and a lone layer or chain of such spins never quite orders. So the Monte Carlo's figure is only an estimate: the temperature at which the order spreads across the finite sample that was simulated, or across one of its layers. Whether and where the real crystal orders would depend on its anisotropy and on quantum fluctuations, which are left out.", "The magnons are from linear spin-wave theory without anisotropy. The long waves' speed in the slowest direction couldn't be settled. The higher magnons would be broadened by the electrons' spin flips.", "The response is on a k-mesh of 384 points, with a smearing of 0.1 eV.", "A metal's distant couplings converge slowly. In our test on 142 metals of up to 16 atoms, by the force theorem, a k-mesh 1.5 times as fine, with the couplings faded out by 36 Å, changed the mean-field temperature by a median 1%. It changed those stiffnesses and magnon speeds that we would give as values by a median 3%, and one in ten by over 14%, and it reversed the order's stability against small turns in 9 of the metals."]}, "run_times": {"this_property": ["r²SCAN single point (14 atoms, 64 k-points, spin-polarised, light settings): 15 s on 4 vCPUs (AMD EPYC).", "r²SCAN single point with exchange couplings (14 atoms, 384 k-points, spin-polarised): 8.3 min on 16 vCPUs (Intel Xeon).", "UppASD, classical Heisenberg Monte Carlo temperature scan with the model's ground state and spin waves (2 spins and 452 couplings per cell, supercells of some thousands of spins): 4.0 min on 2 vCPUs (Intel Xeon).", "Together these used 2.4 vCPU-hours."]}}